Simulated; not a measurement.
{"formula": "Sr2NbN3", "space_group": "C2/c", "property": "infrared spectrum", "method": {"name": "r²SCAN, from the harmonic vibrations at Γ and the Born charges", "program": "dft", "known_error": "In our tests of r²SCAN on 200 measured infrared and Raman lines of 41 crystals, half of the frequencies were within 1.6% and nine in ten within 7%, soft ones worst, but no intensity was compared with a measurement."}, "notes": ["By symmetry, the optical modes are 17Ag + 19Bg, seen in Raman spectra alone; and 16Au + 17Bu, seen in infrared spectra alone.", "Only a few kinds of bond are examined in naming a mode's motion, so it may also stretch others.", "The lines are at their harmonic, transverse frequencies. Stability away from Γ wasn't calculated. Intensities are areas, averaged over directions and for a mole of the formula as it's written. A relative one has the largest as 100, and is null where symmetry forbids the line. Brackets give the direction of the field that is absorbed. Only the main shares of the kinetic energy are given.", "The remaining notes are on the crystal's structure and ground state.", "The gap in r²SCAN is typically 20 to 30% too narrow, by our tests."], "caution": "The crystal's structure or ground state is in some doubt; see the notes after the results.", "values": {"infrared_active_lines": 33, "strongest_line_cm-1": 700, "its_intensity_km_per_mol": 1978, "total_intensity_km_per_mol": 7227, "highest_polar_longitudinal_frequency_cm-1": 916, "lines": [{"frequency_cm-1": 51, "symmetry": "Bg", "relative_intensity": null, "raman_active": true, "kinetic_energy": "Sr 51%, Nb 34%"}, {"frequency_cm-1": 73, "symmetry": "Bu (⊥ b)", "relative_intensity": 0, "raman_active": false, "kinetic_energy": "Sr 73%, Nb 18%"}, {"frequency_cm-1": 74, "symmetry": "Au (∥ b)", "relative_intensity": 0, "raman_active": false, "kinetic_energy": "Sr 85%"}, {"frequency_cm-1": 80, "symmetry": "Ag", "relative_intensity": null, "raman_active": true, "kinetic_energy": "Sr 49%, Nb 34%, N 16%"}, {"frequency_cm-1": 87, "symmetry": "Ag", "relative_intensity": null, "raman_active": true, "kinetic_energy": "Sr 81%"}, {"frequency_cm-1": 100, "symmetry": "Au (∥ b)", "relative_intensity": 0, "raman_active": false, "kinetic_energy": "Sr 92%"}, {"frequency_cm-1": 101, "symmetry": "Ag", "relative_intensity": null, "raman_active": true, "kinetic_energy": "Sr 88%"}, {"frequency_cm-1": 101, "symmetry": "Bu (⊥ b)", "relative_intensity": 3, "raman_active": false, "kinetic_energy": "Sr 88%"}, {"frequency_cm-1": 103, "symmetry": "Bg", "relative_intensity": null, "raman_active": true, "kinetic_energy": "Sr 88%"}, {"frequency_cm-1": 109, "symmetry": "Bg", "relative_intensity": null, "raman_active": true, "kinetic_energy": "Sr 88%"}, {"frequency_cm-1": 110, "symmetry": "Bu (⊥ b)", "relative_intensity": 2, "raman_active": false, "kinetic_energy": "Sr 63%, N 21%, Nb 16%"}, {"frequency_cm-1": 128, "symmetry": "Bg", "relative_intensity": null, "raman_active": true, "kinetic_energy": "Sr 57%, Nb 34%"}, {"frequency_cm-1": 130, "symmetry": "Ag", "relative_intensity": null, "raman_active": true, "kinetic_energy": "Sr 98%"}, {"frequency_cm-1": 132, "symmetry": "Au (∥ b)", "relative_intensity": 0, "raman_active": false, "kinetic_energy": "Sr 74%"}, {"frequency_cm-1": 135, "symmetry": "Bg", "relative_intensity": null, "raman_active": true, "kinetic_energy": "Sr 92%"}, {"frequency_cm-1": 138, "symmetry": "Au (∥ b)", "relative_intensity": 0, "raman_active": false, "kinetic_energy": "Sr 97%"}, {"frequency_cm-1": 140, "symmetry": "Ag", "relative_intensity": null, "raman_active": true, "kinetic_energy": "Sr 84%"}, {"frequency_cm-1": 144, "symmetry": "Bu (⊥ b)", "relative_intensity": 4, "raman_active": false, "kinetic_energy": "Sr 78%"}, {"frequency_cm-1": 147, "symmetry": "Au (∥ b)", "relative_intensity": 0, "raman_active": false, "kinetic_energy": "Sr 93%"}, {"frequency_cm-1": 148, "symmetry": "Bg", "relative_intensity": null, "raman_active": true, "kinetic_energy": "Sr 58%, Nb 27%"}, {"frequency_cm-1": 149, "symmetry": "Bu (⊥ b)", "relative_intensity": 7, "raman_active": false, "kinetic_energy": "Sr 61%, N 25%"}, {"frequency_cm-1": 160, "symmetry": "Bg", "relative_intensity": null, "raman_active": true, "kinetic_energy": "Sr 79%"}, {"frequency_cm-1": 165, "symmetry": "Ag", "relative_intensity": null, "raman_active": true, "kinetic_energy": "Sr 76%, N 15%"}, {"frequency_cm-1": 170, "symmetry": "Au (∥ b)", "relative_intensity": 11, "raman_active": false, "kinetic_energy": "Sr 52%, Nb 27%, N 21%"}, {"frequency_cm-1": 171, "symmetry": "Ag", "relative_intensity": null, "raman_active": true, "kinetic_energy": "Sr 58%, N 37%"}, {"frequency_cm-1": 171, "symmetry": "Bu (⊥ b)", "relative_intensity": 4, "raman_active": false, "kinetic_energy": "N 53%, Sr 44%"}, {"frequency_cm-1": 176, "symmetry": "Bg", "relative_intensity": null, "raman_active": true, "kinetic_energy": "N 40%, Sr 32%, Nb 28%"}, {"frequency_cm-1": 184, "symmetry": "Ag", "relative_intensity": null, "raman_active": true, "kinetic_energy": "Sr 42%, N 40%, Nb 17%"}, {"frequency_cm-1": 189, "symmetry": "Bu (⊥ b)", "relative_intensity": 10, "raman_active": false, "kinetic_energy": "Sr 36%, Nb 34%, N 30%"}, {"frequency_cm-1": 193, "symmetry": "Bg", "relative_intensity": null, "raman_active": true, "kinetic_energy": "Sr 41%, N 32%, Nb 28%"}, {"frequency_cm-1": 196, "symmetry": "Au (∥ b)", "relative_intensity": 0, "raman_active": false, "kinetic_energy": "N 57%, Nb 26%, Sr 17%"}, {"frequency_cm-1": 197, "symmetry": "Bu (⊥ b)", "relative_intensity": 3, "raman_active": false, "kinetic_energy": "Nb 36%, Sr 36%, N 29%"}, {"frequency_cm-1": 210, "symmetry": "Bg", "relative_intensity": null, "raman_active": true, "kinetic_energy": "N 47%, Nb 44%"}, {"frequency_cm-1": 218, "symmetry": "Ag", "relative_intensity": null, "raman_active": true, "kinetic_energy": "Nb 49%, N 39%"}, {"frequency_cm-1": 224, "symmetry": "Au (∥ b)", "relative_intensity": 0, "raman_active": false, "kinetic_energy": "N 86%"}, {"frequency_cm-1": 247, "symmetry": "Au (∥ b)", "relative_intensity": 4, "raman_active": false, "kinetic_energy": "N 53%, Nb 25%, Sr 23%"}, {"frequency_cm-1": 255, "symmetry": "Ag", "relative_intensity": null, "raman_active": true, "kinetic_energy": "Nb 49%, N 45%"}, {"frequency_cm-1": 268, "symmetry": "Bu (⊥ b)", "relative_intensity": 1, "raman_active": false, "kinetic_energy": "N 88%"}, {"frequency_cm-1": 273, "symmetry": "Bg", "relative_intensity": null, "raman_active": true, "kinetic_energy": "N 94%"}, {"frequency_cm-1": 280, "symmetry": "Bg", "relative_intensity": null, "raman_active": true, "kinetic_energy": "N 98%"}, {"frequency_cm-1": 282, "symmetry": "Au (∥ b)", "relative_intensity": 2, "raman_active": false, "kinetic_energy": "N 58%, Nb 39%"}, {"frequency_cm-1": 311, "symmetry": "Bu (⊥ b)", "relative_intensity": 6, "raman_active": false, "kinetic_energy": "N 90%"}, {"frequency_cm-1": 313, "symmetry": "Ag", "relative_intensity": null, "raman_active": true, "kinetic_energy": "N 93%"}, {"frequency_cm-1": 324, "symmetry": "Bu (⊥ b)", "relative_intensity": 11, "raman_active": false, "kinetic_energy": "N 81%, Nb 17%"}, {"frequency_cm-1": 337, "symmetry": "Bu (⊥ b)", "relative_intensity": 9, "raman_active": false, "kinetic_energy": "N 80%, Nb 20%"}, {"frequency_cm-1": 340, "symmetry": "Au (∥ b)", "relative_intensity": 0, "raman_active": false, "kinetic_energy": "N 73%, Nb 26%"}, {"frequency_cm-1": 350, "symmetry": "Ag", "relative_intensity": null, "raman_active": true, "kinetic_energy": "N 87%"}, {"frequency_cm-1": 355, "symmetry": "Bg", "relative_intensity": null, "raman_active": true, "kinetic_energy": "N 87%"}, {"frequency_cm-1": 365, "symmetry": "Bg", "relative_intensity": null, "raman_active": true, "kinetic_energy": "N 94%"}, {"frequency_cm-1": 366, "symmetry": "Au (∥ b)", "relative_intensity": 0, "raman_active": false, "kinetic_energy": "N 74%, Nb 25%"}, {"frequency_cm-1": 382, "symmetry": "Ag", "relative_intensity": null, "raman_active": true, "kinetic_energy": "N 72%, Nb 27%"}, {"frequency_cm-1": 392, "symmetry": "Bg", "relative_intensity": null, "raman_active": true, "kinetic_energy": "N 91%"}, {"frequency_cm-1": 396, "symmetry": "Ag", "relative_intensity": null, "raman_active": true, "kinetic_energy": "N 79%, Nb 19%"}, {"frequency_cm-1": 401, "symmetry": "Au (∥ b)", "relative_intensity": 2, "raman_active": false, "kinetic_energy": "N 80%, Nb 18%"}, {"frequency_cm-1": 402, "symmetry": "Bu (⊥ b)", "relative_intensity": 1, "raman_active": false, "kinetic_energy": "N 95%"}, {"frequency_cm-1": 507, "symmetry": "Ag", "relative_intensity": null, "raman_active": true, "kinetic_energy": "N 74%, Nb 25%"}, {"frequency_cm-1": 508, "symmetry": "Au (∥ b)", "relative_intensity": 10, "raman_active": false, "kinetic_energy": "N 76%, Nb 24%"}, {"frequency_cm-1": 646, "symmetry": "Bu (⊥ b)", "relative_intensity": 40, "raman_active": false, "kinetic_energy": "N 87%", "motion": "stretches Nb–N"}, {"frequency_cm-1": 652, "symmetry": "Bg", "relative_intensity": null, "raman_active": true, "kinetic_energy": "N 87%", "motion": "stretches Nb–N"}, {"frequency_cm-1": 674, "symmetry": "Ag", "relative_intensity": null, "raman_active": true, "kinetic_energy": "N 82%, Nb 18%", "motion": "stretches Nb–N"}, {"frequency_cm-1": 683, "symmetry": "Bu (⊥ b)", "relative_intensity": 44, "raman_active": false, "kinetic_energy": "N 84%, Nb 16%", "motion": "stretches Nb–N"}, {"frequency_cm-1": 685, "symmetry": "Bg", "relative_intensity": null, "raman_active": true, "kinetic_energy": "N 86%", "motion": "stretches Nb–N"}, {"frequency_cm-1": 696, "symmetry": "Au (∥ b)", "relative_intensity": 79, "raman_active": false, "kinetic_energy": "N 84%, Nb 16%", "motion": "stretches Nb–N"}, {"frequency_cm-1": 700, "symmetry": "Bu (⊥ b)", "relative_intensity": 100, "raman_active": false, "kinetic_energy": "N 88%", "motion": "stretches Nb–N"}, {"frequency_cm-1": 777, "symmetry": "Bg", "relative_intensity": null, "raman_active": true, "kinetic_energy": "N 87%", "motion": "stretches Nb–N"}, {"frequency_cm-1": 808, "symmetry": "Ag", "relative_intensity": null, "raman_active": true, "kinetic_energy": "N 93%", "motion": "stretches Nb–N"}, {"frequency_cm-1": 823, "symmetry": "Au (∥ b)", "relative_intensity": 0, "raman_active": false, "kinetic_energy": "N 92%", "motion": "stretches Nb–N"}, {"frequency_cm-1": 899, "symmetry": "Bu (⊥ b)", "relative_intensity": 9, "raman_active": false, "kinetic_energy": "N 99%", "motion": "stretches Nb–N"}, {"frequency_cm-1": 904, "symmetry": "Bg", "relative_intensity": null, "raman_active": true, "kinetic_energy": "N 99%", "motion": "stretches Nb–N"}]}, "structure": {"cell": {"a": 6.022, "b": 11.237, "c": 12.567, "beta": 92.53}, "sites": [["Sr", "8f", 0.2301, 0.1157, 0.4227], ["Sr", "8f", 0.2414, 0.2017, 0.8578], ["Nb", "8f", 0.2333, 0.4987, 0.3368], ["N", "4e", 0, 0.5874, 0.25], ["N", "4e", 0, 0.998, 0.25], ["N", "8f", 0.1669, 0.338, 0.3749], ["N", "8f", 0.2097, 0.0929, 0.0406]], "relaxed_in": "r²SCAN", "starting_structure": "a calculated one from the Materials Project"}, "ground_state": {"method": "r²SCAN", "program": "dft", "energy_above_hull_meV_per_atom": 0, "magnetic_order": "none"}, "notes_on_the_results": {"notes": ["The Born charges, as means over directions and each element's atoms, are 2.45 for Sr, 3.59 for Nb and −2.83 for N. A line's dipole needn't follow from the mean Born charges, since their principal values run from −6.34 to −1.05 for N.", "The remaining notes are on the crystal's structure and ground state.", "Learned potentials relaxed some other structures of this formula and put them higher, and DFT didn't calculate them, so one may still be lower."]}, "run_times": {"this_property": ["r²SCAN DFPT Γ-point phonons, permittivity and Born charges with their ground state (24 atoms, 40 k-points, further k-points of its own for the field's response): 2.0 min on 16 vCPUs (AMD EPYC)."]}}